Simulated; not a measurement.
{"material": "amorphous SiO₂/largely crystalline HfO₂ with an oxide layer of 75% Ce and 25% Gd", "family": "dipole layers between amorphous silica and largely crystalline hafnia", "design": {"dopant": "Ce", "codopant": "Gd", "share": 25}, "added_cations_1e14_per_cm2": {"Ce": 5.44, "Gd": 1.81}, "method": "Learned potentials made this structure. NEP89 quenched the two films, and PET-MAD relaxed them, and then, with every mass set to 25 u, melted the middle of the stack at 5000 K, held it at 3200 K for 4.5 ps, cooled it to 1400 K in 9 ps and then to 100 K, and relaxed it. r²SCAN in VASP at 420 eV (PAW, Γ point, dipole correction) then relaxed it for up to 12 steps, towards 0.12 eV/Å. Atoms tagged 0 stayed where the potentials put them, and those tagged 2 moved as one body. A threshold shift is the vacuum step of a blank, which is the same stack with a layer of HfO₂, less this stack's. The learned potential is poor for open 4f shells, so it melted Y in place of Gd, and only the DFT relaxation tells the two apart. There Gd is trivalent, with its 4f electrons held in the core, so their levels are left out of the gap. Our DFT code has no PAW file of Eu, Gd or Yb with 4f in the core, so VASP calculated these cells. The undoped ones are our DFT code's.", "check_against_measurements": "This method missed its check: for six elements, differences between mean shifts were 0.32 V off, where 0.25 was allowed and predicting no change gives 0.44. That supports a large change's direction, and not its size. The other quantities are unchecked. No measured shift was compared for Ce. Measured with Gd alone, in other stacks: about −0.35 V from a cap of unknown dose, though +0.11 V without the gate's silicon overlayer (Caraveo-Frescas et al., Applied Physics Letters, 2012).", "limits": "There is no silicon channel, gate metal or fixed charge, and the layer was put at the interface by hand. The potentials have no explicit long-range electrostatics. PET-MAD's energies favour large dipoles more than r²SCAN's do, so it probably exaggerates differences between layers. The slab's free faces can set its gap. The melt's height is fixed by an assumed volume for each oxide, which the added thickness mostly repeats.", "note": "This is one small glass. Its step scatters from glass to glass by 0.6 to 1.2 V, depending on the layer, so only the mean of many is a prediction. A state's shares are of its weight inside VASP's PAW spheres, and another division would give other shares.", "zero_of_the_shifts": "The blank only adds HfO₂ to HfO₂, which should shift nothing, yet its vacuum step lies 0.26 ± 0.05 V from that of the stack with no layer, for an unknown cause. So the zero of these shifts is unsure by about that much, and those from the blank were mostly more negative than the measured ones.", "threshold_shift_of_all_cells_V": {"mean": -0.508, "standard_error": 0.065, "cells": 121, "mean_from_the_stack_with_no_layer": -0.233}, "r2SCAN": {"vacuum_step_hafnia_less_silica_eV": -1.755, "slab_gap_eV": 1.726, "highest_filled_state_shares": {"O": 0.88, "Si": 0.0, "Hf": 0.02, "Ce": 0.09, "Gd": 0.01}, "lowest_empty_state_shares": {"O": 0.01, "Si": 0.0, "Hf": 0.0, "Ce": 0.99, "Gd": 0.0}, "threshold_shift_V": 1.007, "largest_force_left_eV_per_angstrom": 0.417, "dopants": {"Ce": {"effective_coordination_number": 6.12, "oxygen_bond_angstrom": 2.266, "share_of_its_oxygens_on_Si": 0.2, "share_of_its_oxygens_on_Hf": 0.77}, "Gd": {"effective_coordination_number": 4.44, "oxygen_bond_angstrom": 2.236, "share_of_its_oxygens_on_Si": 0.6, "share_of_its_oxygens_on_Hf": 0.4}}, "Si_O_Si_bridges": 41, "oxygens_on_one_Si": 14, "O_O_bonds": 0}, "structure_from_the_learned_potentials": {"cell_angstrom": [10.5, 10.5, 29.0], "elements": "O Si Si O Si Si O O O O O O O O Si Si O Si O O Si O Si O O O O O O O O O Si Si Si Si O Si O O O O O O O O O Si Si Si O O Si O Si Si Si O O Si O Si O O O O O O O O Si O O O O Hf O Hf Hf O O Hf O O Hf O O O O O O O O O Hf O O O O Hf Hf O Hf Hf Hf O O Hf O Hf O O Hf Hf Hf O Hf O Hf Hf O Hf O O O O O O O O O O O O Hf O O Hf O O Hf Hf O O O O Ce O Ce O Ce O O O O O Ce O O Ce Gd Gd Ce O O O O", "tags": "00111101010010011110101010000111100000111001111110000100010111100000100121211221211121122222111212121221122221222221121211111112212111122221121211111111111111111111111", "positions_angstrom": [[3.792, 8.636, 7.506], [7.759, 6.128, 5.773], [9.817, 1.312, 9.347], [2.162, 3.493, 14.408], [0.084, 8.763, 8.898], [1.113, 7.934, 11.744], [2.529, 9.743, 5.577], [3.898, 5.284, 9.691], [0.84, 8.974, 7.38], [9.672, 7.376, 8.845], [9.82, 1.981, 7.909], [0.315, 0.647, 5.889], [0.99, 8.655, 10.249], [5.934, 2.507, 5.483], [5.158, 8.145, 8.247], [8.023, 4.493, 13.031], [4.809, 2.085, 13.559], [3.228, 1.069, 8.912], [1.935, 8.864, 12.873], [5.305, 6.587, 7.865], [4.225, 1.013, 17.644], [7.894, 6.068, 7.384], [3.071, 5.426, 11.11], [7.062, 10.428, 5.437], [6.391, 3.075, 9.515], [6.581, 5.103, 5.325], [7.075, 1.338, 7.635], [5.059, 8.904, 5.2], [7.426, 7.683, 5.364], [5.192, 8.424, 9.814], [2.132, 6.719, 11.349], [6.172, 0.42, 9.993], [7.87, 3.428, 10.119], [0.003, 4.905, 5.912], [1.467, 10.311, 6.662], [2.9, 5.617, 5.706], [6.392, 8.9, 7.505], [5.436, 4.038, 5.79], [4.227, 5.472, 12.253], [7.667, 2.482, 16.443], [8.513, 1.934, 10.038], [0.161, 3.307, 5.759], [8.515, 2.015, 5.586], [7.798, 3.647, 11.702], [5.101, 9.761, 12.102], [0.478, 2.012, 10.221], [2.941, 2.418, 9.732], [2.085, 9.179, 14.523], [6.092, 1.591, 8.873], [7.073, 1.446, 6.016], [10.377, 5.223, 7.511], [4.625, 1.343, 8.214], [3.629, 8.592, 5.87], [8.645, 4.736, 9.464], [6.535, 8.962, 5.866], [9.963, 1.967, 6.289], [4.356, 5.309, 8.13], [4.516, 9.932, 17.255], [9.2, 5.596, 5.191], [1.818, 2.643, 10.863], [3.532, 10.441, 10.082], [5.053, 9.874, 10.538], [9.794, 10.192, 9.176], [1.372, 5.433, 5.238], [4.016, 4.548, 5.119], [2.956, 5.472, 7.332], [5.168, 4.098, 7.406], [2.117, 0.875, 7.735], [6.321, 0.499, 15.357], [3.246, 7.139, 5.298], [9.157, 5.873, 8.364], [1.853, 0.303, 14.533], [4.26, 7.429, 23.881], [3.91, 2.045, 16.452], [0.762, 10.243, 23.836], [2.294, 10.078, 19.809], [3.736, 9.177, 14.673], [0.762, 3.623, 22.346], [4.262, 8.875, 22.359], [9.383, 1.14, 17.854], [6.014, 5.038, 21.864], [4.072, 7.919, 18.194], [7.722, 6.323, 19.41], [10.194, 7.642, 12.431], [4.261, 3.622, 22.348], [9.346, 3.76, 18.335], [1.971, 1.766, 12.2], [6.014, 10.288, 21.874], [0.761, 4.989, 23.821], [7.759, 10.242, 23.836], [7.764, 4.99, 23.821], [2.512, 5.037, 21.865], [7.708, 3.88, 20.255], [9.393, 4.103, 13.802], [5.602, 9.118, 15.484], [7.759, 2.185, 23.877], [6.26, 4.115, 18.093], [7.759, 7.43, 23.88], [6.012, 7.66, 14.119], [6.011, 6.285, 23.451], [5.462, 5.806, 13.724], [4.26, 2.183, 23.879], [0.762, 8.876, 22.361], [2.534, 4.545, 16.058], [9.582, 5.299, 19.658], [2.512, 2.508, 22.064], [9.512, 7.762, 22.069], [7.761, 8.876, 22.36], [9.51, 10.289, 21.879], [2.642, 5.163, 19.637], [6.011, 7.762, 22.068], [2.511, 10.289, 21.877], [9.511, 6.283, 23.451], [9.51, 1.041, 23.46], [2.511, 6.284, 23.451], [0.932, 6.318, 19.385], [7.561, 2.64, 18.547], [0.761, 2.185, 23.876], [0.94, 7.312, 17.371], [6.011, 1.037, 23.458], [2.469, 3.95, 18.028], [6.252, 10.318, 19.692], [7.858, 9.002, 15.524], [5.678, 7.682, 16.978], [9.644, 6.184, 17.729], [4.388, 4.99, 15.222], [0.708, 8.968, 20.321], [9.51, 2.51, 22.066], [4.265, 10.241, 23.833], [0.745, 0.956, 19.875], [4.262, 4.988, 23.821], [4.319, 9.292, 19.988], [9.878, 8.7, 17.779], [0.915, 5.699, 15.964], [6.011, 5.13, 19.756], [9.512, 5.037, 21.864], [6.01, 2.509, 22.065], [7.76, 3.624, 22.347], [2.512, 7.763, 22.069], [0.554, 3.06, 16.296], [8.265, 0.482, 16.169], [2.511, 1.04, 23.459], [2.9, 6.428, 17.465], [0.761, 7.429, 23.88], [0.814, 3.9, 20.176], [7.552, 6.021, 12.723], [7.958, 7.675, 17.515], [4.413, 6.495, 19.586], [9.444, 10.138, 19.533], [9.521, 0.898, 14.717], [0.645, 2.146, 14.139], [2.24, 8.764, 18.26], [1.966, 4.211, 11.208], [7.339, 9.885, 17.944], [5.562, 1.429, 18.519], [1.266, 8.318, 15.568], [9.388, 4.617, 16.071], [8.381, 6.364, 15.506], [6.776, 4.209, 14.078], [5.602, 2.683, 15.248], [3.575, 0.482, 12.948], [8.459, 7.689, 13.776], [0.835, 2.447, 18.387], [2.898, 1.075, 18.578], [4.272, 3.994, 20.257], [7.66, 8.959, 20.261], [7.682, 1.17, 19.984]]}, "structure_after_r2SCAN": {"cell_angstrom": [10.5, 10.5, 29.0], "elements": "O Si Si O Si Si O O O O O O O O Si Si O Si O O Si O Si O O O O O O O O O Si Si Si Si O Si O O O O O O O O O Si Si Si O O Si O Si Si Si O O Si O Si O O O O O O O O Si O O O O Hf O Hf Hf O O Hf O O Hf O O O O O O O O O Hf O O O O Hf Hf O Hf Hf Hf O O Hf O Hf O O Hf Hf Hf O Hf O Hf Hf O Hf O O O O O O O O O O O O Hf O O Hf O O Hf Hf O O O O Ce O Ce O Ce O O O O O Ce O O Ce Gd Gd Ce O O O O", "tags": "00111101010010011110101010000111100000111001111110000100010111100000100121211221211121122222111212121221122221222221121211111112212111122221121211111111111111111111111", "positions_angstrom": [[3.792, 8.636, 7.506], [7.759, 6.128, 5.773], [9.812, 1.304, 9.345], [2.046, 3.486, 14.424], [0.067, 8.764, 8.871], [1.106, 7.922, 11.666], [2.529, 9.743, 5.577], [3.901, 5.259, 9.687], [0.84, 8.974, 7.38], [9.657, 7.378, 8.841], [9.82, 1.981, 7.909], [0.315, 0.647, 5.889], [0.99, 8.67, 10.201], [5.934, 2.507, 5.483], [5.158, 8.145, 8.247], [7.992, 4.503, 12.988], [4.883, 2.467, 13.591], [3.227, 1.06, 8.893], [1.89, 8.84, 12.802], [5.305, 6.587, 7.865], [4.119, 0.905, 17.511], [7.894, 6.068, 7.384], [3.046, 5.407, 11.078], [7.062, 10.428, 5.437], [6.386, 3.069, 9.49], [6.581, 5.103, 5.325], [7.075, 1.338, 7.635], [5.059, 8.904, 5.2], [7.426, 7.683, 5.364], [5.191, 8.438, 9.826], [2.113, 6.704, 11.276], [6.129, 0.423, 10.017], [7.852, 3.429, 10.103], [0.003, 4.905, 5.912], [1.467, 10.311, 6.662], [2.9, 5.617, 5.706], [6.392, 8.9, 7.505], [5.436, 4.038, 5.79], [4.186, 5.462, 12.237], [7.612, 2.47, 16.345], [8.522, 1.945, 10.052], [0.161, 3.307, 5.759], [8.515, 2.015, 5.586], [7.703, 3.638, 11.689], [4.994, 9.869, 12.132], [0.483, 1.948, 10.26], [2.935, 2.417, 9.702], [1.963, 9.193, 14.413], [6.084, 1.575, 8.875], [7.073, 1.446, 6.016], [10.377, 5.223, 7.511], [4.625, 1.343, 8.214], [3.629, 8.592, 5.87], [8.644, 4.736, 9.471], [6.535, 8.962, 5.866], [9.963, 1.967, 6.289], [4.356, 5.309, 8.13], [4.437, 9.812, 17.223], [9.2, 5.596, 5.191], [1.836, 2.615, 10.849], [3.486, 10.402, 10.009], [4.974, 9.89, 10.553], [9.766, 10.188, 9.158], [1.372, 5.433, 5.238], [4.016, 4.548, 5.119], [2.956, 5.472, 7.332], [5.168, 4.098, 7.406], [2.117, 0.875, 7.735], [6.148, 0.505, 15.264], [3.246, 7.139, 5.298], [9.157, 5.873, 8.364], [1.7, 0.316, 14.477], [4.111, 7.318, 23.725], [3.778, 1.781, 16.209], [0.614, 10.132, 23.68], [2.167, 9.988, 19.664], [3.603, 9.201, 14.706], [0.613, 3.512, 22.19], [4.114, 8.764, 22.203], [9.203, 1.092, 17.729], [5.865, 4.927, 21.708], [3.916, 7.83, 17.994], [7.574, 6.188, 19.279], [10.171, 7.61, 12.325], [4.112, 3.511, 22.192], [9.233, 3.703, 18.24], [2.057, 1.765, 12.198], [5.865, 10.177, 21.718], [0.612, 4.878, 23.665], [7.61, 10.131, 23.679], [7.615, 4.878, 23.665], [2.363, 4.926, 21.709], [7.513, 3.747, 20.111], [9.407, 4.126, 13.688], [5.508, 9.087, 15.406], [7.61, 2.074, 23.721], [6.134, 3.998, 17.918], [7.61, 7.318, 23.723], [5.879, 7.662, 14.02], [5.862, 6.174, 23.295], [5.464, 5.793, 13.645], [4.111, 2.072, 23.723], [0.613, 8.765, 22.205], [2.496, 4.722, 15.915], [9.489, 5.239, 19.5], [2.363, 2.397, 21.908], [9.363, 7.651, 21.913], [7.613, 8.765, 22.204], [9.361, 10.178, 21.723], [2.476, 4.967, 19.587], [5.862, 7.651, 21.912], [2.362, 10.178, 21.72], [9.362, 6.172, 23.295], [9.361, 0.93, 23.304], [2.362, 6.173, 23.295], [0.901, 6.21, 19.165], [7.478, 2.53, 18.456], [0.613, 2.074, 23.719], [0.788, 7.316, 17.169], [5.862, 0.926, 23.302], [2.351, 3.978, 17.8], [6.097, 10.216, 19.526], [7.707, 9.008, 15.406], [5.592, 7.612, 16.881], [9.512, 6.145, 17.643], [4.39, 5.022, 15.158], [0.577, 8.892, 20.184], [9.362, 2.399, 21.909], [4.117, 10.13, 23.677], [0.622, 0.865, 19.648], [4.114, 4.877, 23.665], [4.171, 9.166, 19.88], [9.75, 8.667, 17.633], [0.717, 5.644, 15.854], [5.861, 5.006, 19.587], [9.363, 4.926, 21.707], [5.861, 2.398, 21.908], [7.611, 3.513, 22.19], [2.363, 7.652, 21.913], [0.194, 2.918, 16.135], [8.116, 0.451, 16.003], [2.362, 0.928, 23.302], [2.81, 6.596, 16.902], [0.613, 7.318, 23.724], [0.704, 3.792, 20.019], [7.491, 6.022, 12.65], [7.816, 7.614, 17.404], [4.181, 6.288, 19.283], [9.302, 10.062, 19.402], [9.347, 0.832, 14.548], [0.519, 2.132, 13.989], [2.094, 8.696, 18.124], [1.947, 4.189, 11.194], [7.206, 9.818, 17.802], [5.474, 1.369, 18.343], [1.039, 8.343, 15.403], [9.217, 4.589, 15.96], [8.309, 6.436, 15.41], [6.863, 4.28, 14.179], [5.564, 2.853, 15.405], [3.723, 0.725, 13.246], [8.417, 7.77, 13.629], [0.712, 2.351, 18.144], [2.818, 1.015, 18.482], [4.143, 3.851, 20.116], [7.501, 8.86, 20.092], [7.533, 1.052, 19.86]]}, "run_times": ["melt and quench of 2 cells with the learned potential PET-MAD, 64 runs (167 atoms): 2,707 to 6,148 s each on 4 vCPUs (AMD EPYC, Intel Xeon).", "r²SCAN relaxation in VASP, 127 runs (167 atoms): 1,610 to 22,745 s each on 16 vCPUs (AMD EPYC, Intel Xeon).", "HSE06 single point in VASP, 4 runs (167 atoms): 1,684 to 2,945 s each on 16 vCPUs (AMD EPYC, Intel Xeon).", "r²SCAN relaxation in VASP, with no result as it passed its time limit: 24,004 s on 16 vCPUs (Intel Xeon)."]}